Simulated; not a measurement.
{"property": "capture of carriers at a defect's level", "host": "monoclinic HfO₂", "formula": "HfO2", "space_group": "P2_1/c", "defect": "Al on a site of Hf next to Sn on a site of Hf", "symbol": "Al_Hf–Sn_Hf", "level": "(+1/0)", "method": "Every value is calculated by DFT, and not measured, in our plane-wave PAW DFT code. Each is under its method's name: the screened hybrid HSE06; DD-r²SCAN, which is r²SCAN with a share of 1/ε∞ = 0.22 of unscreened exact exchange; the middle-range hybrid HISS; or plain r²SCAN, whose gap is too narrow. The cell has 144 sites, on r²SCAN's lattice, with one mean-value k-point and smooth cutoffs centred on 510 eV (HSE06 and HISS) and 540 eV (DD-r²SCAN and r²SCAN). Each charge's start came from a search of many sites, shapes and spins in r²SCAN and HSE06, on an earlier build. HSE06 relaxed those starts. To find two states that a downhill path joins, one charge's structure is then given the other charge and relaxed. Each method relaxed both states at those spins, and followed each along the line through the minima, with closed shells kept unpolarised. Lower electronic states were searched for at both minima's structures, and not at the other points. The points take a looser SCF tolerance than the default, which moved a test's energy by under 0.2 meV. Where the carrier leaves its orbital on the defect, the difference of the two curves is extended as a straight line. Levels have Kumagai and Oba's correction (Phys. Rev. B 89, 195205), and count from that method's own band edges. The ions beyond the cell are added, as a second vibration that a point charge displaces, to the relaxation energies, Huang–Rhys factors, light, barriers and cross-sections. Cross-sections follow Alkauskas, Yan and Van de Walle (Phys. Rev. B 90, 075202), on each method's anharmonic curves. All take HSE06's electron–phonon coupling with the bands within 26 meV of the edge, uncorrected for the cell's charge, and a point charge's Sommerfeld factor at HSE06's harmonic mean mass. That analysis is by our own code. There is no spin–orbit coupling, dispersion term, vibrational entropy or narrowing of the gap by vibrations.", "lab_check": {"result": "This kind missed most of the marks that were set before it was compared with measurements. Only its levels passed. The figures are HSE06's, mostly for Si, Ge and GaN, and no gate oxide or silicon nitride was checked.", "levels": "Passed in HSE06 and DD-r²SCAN, and missed in the other two. 55 of 57 were found, and missed by 0.13 eV on average (10% of the gap), and by up to 0.67. DD-r²SCAN's missed by 0.13, HISS's by 0.18 and r²SCAN's by 0.28. Differences within a host missed by 0.14 eV, which is 90% of their mean size, though those over 0.2 eV had the right sign in 93% of pairs. The only three in oxides (Ga₂O₃ and ZnO) were all about 0.4 eV too shallow (34 to 71% of their depth). HSE06's gaps of GaN and AlN are 8% too narrow, and the other hybrids' 5 to 16% too wide. Oxides' gaps may be further off.", "relaxation_energies": "Missed. 20 were too large by 0.17 eV on average (53% of the measured mean), as an offset and not a factor, and the other hybrids' were larger still. In GaN about 0.07 eV of that comes from how the measured ones are defined. Changes within a host were good to 28%, and those over 0.1 eV had the right sign in 96% of pairs. Ten phonon energies were 37% too low, largely as they leave out the ions beyond the cell.", "light": "Missed. All 16 energies were too low, by 0.45 eV on average (17%; DD-r²SCAN's missed by 12% and HISS's by 11%) and by up to 1.3 in ZnO, though changes over 0.2 eV within a host all had the right sign. Ten widths in GaN were within 11% on average, but their order was unreliable.", "cross_sections": "Missed badly. 30 of 44 got a value. The 16 that release under three times their relaxation energy were off by a median factor of 10, and by up to 10⁵. The other 14 were off by a median factor of about 6,000, and by up to 10¹⁰ or more, nearly all too low, as were all 7 at attractive centres.", "barriers": "Missed. The cross-sections' own had a value for only 11, which missed by 0.02 eV on average, or as much as their size. Of the 16 classical barriers on the curves, 8 were under 0.1 eV, and the rest were 0.12 to 2.3 eV. So a high barrier or a small cross-section here doesn't show that the real capture is slow."}, "known_error": "A random sample, of 69 levels of 25 defects, was repeated in HSE06 in a cell about twice as large, at one k-point. In gaps over 2 eV the levels moved by 0.3% of the gap on average, the relaxation energies by 1.5% of their mean and the barriers by 5% of theirs. In narrower gaps those were 1.3%, 7% and 27%, the last mostly in a few cases. Cross-sections typically moved under twofold, but at worst by over 10⁵ (in Ge). By the later, fuller set of those repeats, about one in nine distances between the minima, and one in seven Huang–Rhys factors, moved by 10% or more. Searching 26 crossings in all coordinates changed their barriers by about 20% of their mean, and lowered 5 by over 0.1 eV. In a small cell, VASP's HSE06 repeated 172 sums of the two relaxation energies to 0.3% of their mean in the wider gaps, and to 0.5% in the narrower. In one more it ended in another electronic state, and was 55% higher. A barrier that rests on an extended curve is rough. Searching 61 defects again, with three times the random moves, found a lower state at 7 of their 183 stable charges (4%).", "definitions": "Q is the mass-weighted distance along the straight line from the higher charge's minimum (x = 0) to the lower's (x = 1). A charge's relaxation energy is its energy at the other's structure above its own minimum. Its phonon energy is from the cell's curvature along Q about that minimum, and its Huang–Rhys factor counts the phonons in its relaxation. A barrier on the curves is the least classical energy at which the two states meet, with the carrier at its band's edge. Tunnelling or a crossing off the line can make a real activation energy far lower, and a repulsive centre's field adds to it. Marcus's is (released − λ)²/4λ, for the mean relaxation energy λ, where the two are within twofold. A capture is inverted if it releases more than the final charge's relaxation energy. Light's energies are vertical ones, between the level and that band's edge. They're given where they lie in the gap and both charges keep the carrier on the defect, and don't show that it glows. A width is at half height, for a Gaussian. It takes one vibration along the line for all those in the cell, and so is narrower than they would give wherever soft and stiff ones both take part. A cross-section is for direct capture by many phonons alone, into one final structure, and is the coefficient over √(3kT/m), with the density-of-states mass. It leaves out capture through excited or hydrogen-like states, other vibrations, Auger capture and light, so a real one can be far larger. The carrier is taken to be in its band, though many oxides trap holes by themselves. A host's atom between the sites, with an empty site beside it, has sometimes just swung aside by about 1 Å, with its bonds whole. A small v is a vacancy.", "notes_with_values_in_HSE06_unless_they_name_another_method": ["In this host HSE06 traps a hole with no defect, about 0.11 eV from its band's edge. So a defect binds one only by as much as its level is deeper than that.", "Some of these results are doubtful; see the notes after them."], "band_gap_eV": {"HSE06": 5.72, "DD-r²SCAN": 6.58, "HISS": 6.58, "r²SCAN": 4.59}, "level_above_valence_band_eV": {"HSE06": 0.51, "DD-r²SCAN": 0.99, "HISS": 0.97, "r²SCAN": -0.03}, "distance_between_the_minima_u½Å": {"HSE06": 2.85, "DD-r²SCAN": 2.98, "HISS": 3.09, "r²SCAN": 2.26}, "longest_move_of_an_atom_Å": {"HSE06": 0.13, "DD-r²SCAN": 0.12, "HISS": 0.13, "r²SCAN": 0.13}, "part_of_each_relaxation_energy_from_ions_beyond_the_cell_eV": 0.28, "states": [{"charge": 1, "net_spin_μB": 2, "structure_in_HSE06": "One Al lies 0.39 Å from a 7-fold site of Hf, with 6 O at 1.84 to 2.10 Å. One Sn lies on a 7-fold site of Hf, with 7 O at 2.00 to 2.31 Å. Those two atoms are 3.89 Å apart.", "relaxation_is_a_rough_one_from_an_extended_curve_in": "HSE06, DD-r²SCAN and r²SCAN", "relaxation_energy_eV": {"HSE06": 0.98, "DD-r²SCAN": 1.15, "HISS": 1.26, "r²SCAN": 0.56}, "phonon_energy_meV": {"HSE06": 28, "DD-r²SCAN": 29, "HISS": 30, "r²SCAN": 23}, "Huang_Rhys_factor": {"HSE06": 28.0, "DD-r²SCAN": 33.0, "HISS": 37.0, "r²SCAN": 15.0}}, {"charge": 0, "net_spin_μB": 1, "structure_in_HSE06": "One Al lies 0.38 Å from a 7-fold site of Hf, with 6 O at 1.85 to 2.10 Å. One Sn lies on a 7-fold site of Hf, with 7 O at 2.03 to 2.36 Å. Those two atoms are 3.82 Å apart.", "relaxation_energy_eV": {"HSE06": 1.18, "DD-r²SCAN": 1.3, "HISS": 1.39, "r²SCAN": 0.66}, "phonon_energy_meV": {"HSE06": 32, "DD-r²SCAN": 32, "HISS": 32, "r²SCAN": 30}, "Huang_Rhys_factor": {"HSE06": 32.0, "DD-r²SCAN": 35.0, "HISS": 38.0, "r²SCAN": 16.0}}], "electron_capture": {"reaction": "Al_Hf–Sn_Hf(+1) + e⁻ → Al_Hf–Sn_Hf(0)", "centre": "attractive", "energy_released_eV": {"HSE06": 5.21, "DD-r²SCAN": 5.59, "HISS": 5.6, "r²SCAN": 4.62}, "barrier_rests_on_an_extended_curve_in": "HSE06, DD-r²SCAN, HISS and r²SCAN", "barrier_on_the_curves_eV": {"HSE06": "over 2.5", "DD-r²SCAN": "over 2.5", "HISS": "over 2.5", "r²SCAN": "over 2.5"}, "Marcus's_barrier_eV": {"HSE06": "over 2.5", "DD-r²SCAN": "over 2.5", "HISS": "over 2.5", "r²SCAN": "over 2.5"}, "emitted_light_eV": {"HSE06": 4.03, "DD-r²SCAN": 4.29, "HISS": 4.21, "r²SCAN": 3.96}, "its_width_at_0_K_eV": {"HSE06": 0.5, "DD-r²SCAN": 0.55, "HISS": 0.57, "r²SCAN": 0.41}, "doubts_on_the_cross_section": "In HSE06 the capture releases over three times its relaxation energy, where one vibration gives far too little, and other routes usually take over. The coupling along the line is very weak, as it is where symmetry forbids it, so other vibrations, or a band just past the edge, may carry the capture. An attractive centre often captures much faster through its hydrogen-like states.", "direct_multiphonon_cross_section_at_300_K_cm²": {"HSE06": "under 1e-24", "DD-r²SCAN": "under 1e-24", "HISS": "under 1e-24", "r²SCAN": "under 1e-24"}, "in_HSE06": {"coupling_eV_per_u½Å": 0.0004, "coupling_taken_at": "Al_Hf–Sn_Hf(+1)", "Sommerfeld_factor_at_300_K": 10.0}}, "hole_capture": {"reaction": "Al_Hf–Sn_Hf(0) + h⁺ → Al_Hf–Sn_Hf(+1)", "centre": "neutral", "energy_released_eV": {"HSE06": 0.51, "DD-r²SCAN": 0.99, "HISS": 0.97, "r²SCAN": -0.03}, "barrier_rests_on_an_extended_curve_in": "HSE06, DD-r²SCAN and r²SCAN", "barrier_on_the_curves_eV": {"HSE06": 0.07, "DD-r²SCAN": 0.01, "HISS": 0.02}, "Marcus's_barrier_eV": {"HSE06": 0.07, "DD-r²SCAN": 0.01, "HISS": 0.02, "r²SCAN": 0.17}, "absorbed_light_that_frees_the_carrier_eV": {"HSE06": 1.69, "DD-r²SCAN": 2.29, "HISS": 2.37, "r²SCAN": 0.63}, "direct_multiphonon_cross_section_at_300_K_cm²": {"HSE06": 1.4e-15, "DD-r²SCAN": 1.2e-14, "HISS": 7.8e-15, "r²SCAN": 1.3e-17}, "its_range_among_the_hybrids_in_decades": 0.9, "in_HSE06": {"coupling_eV_per_u½Å": 0.022, "coupling_taken_at": "Al_Hf–Sn_Hf(+1)", "Sommerfeld_factor_at_300_K": 1.0, "coefficient_at_300_K_cm³_per_s": 9e-09, "cross_section_cm²": {"150 K": 1e-15, "450 K": 1.6e-15}, "its_activation_energy_near_300_K_eV": 0.01}}, "agreement_between_methods": {"the_level_lies": {"in the gap's lower half": "HSE06, DD-r²SCAN and HISS", "outside the gap": "r²SCAN"}, "the_lower_barrier_on_the_curves_is": {"the hole's": "HSE06, DD-r²SCAN, HISS and r²SCAN"}, "the_electron's_capture_is": {"inverted": "HSE06, DD-r²SCAN, HISS and r²SCAN"}, "the_hole's_capture_is": {"not inverted": "HSE06, DD-r²SCAN, HISS and r²SCAN"}, "range_of_λ_among_the_hybrids_as_percent_of_its_mean": 21}, "atoms_in_HSE06": {"orbital_that_takes_the_carrier": "By Löwdin's projections at x = 0.5 and one k-point, which can make like atoms differ, it has 60% on O10 (mostly p), 9% on O13 (mostly p) and 7% on O4 (mostly p), and 3% on the half of the atoms that is furthest from the defect.", "bonds_and_near_distances_that_change_most_Å_from_+1_to_0": ["O4–Hf4 2.567 → 2.408", "O10–Sn1 2.171 → 2.025", "O10–Hf2 2.214 → 2.132", "Hf1–O9 2.361 → 2.280", "Hf3–O10 2.145 → 2.071", "O14–Hf3 2.114 → 2.183"], "columns": "atom | place at x = 0, in Å from the defect's middle | move to x = 1, in Å | moments at x = 0 and 1, in μB | Bader charges likewise", "nearest_atoms": ["Al1 | 0.21 -1.24 -1.48 | 0.00 0.00 0.02 | 0.01 0.01 | 2.59 2.59", "Sn1 | -0.21 1.24 1.48 | 0.05 -0.04 -0.04 | 0.01 0.01 | 2.62 2.62", "O1 | -1.42 -2.09 -1.48 | 0.00 -0.01 -0.01 | 0.03 0.03 | -1.45 -1.45", "O2 | -0.50 -0.38 -3.03 | 0.00 -0.01 0.00 | 0.02 0.03 | -1.43 -1.43", "O3 | 1.27 -2.55 -2.40 | 0.00 0.00 0.00 | 0.00 0.00 | -1.48 -1.48", "O4 | 0.94 -2.16 0.11 | -0.05 -0.13 0.00 | 0.08 0.00 | -1.45 -1.48", "O5 | -1.91 2.23 1.08 | 0.03 -0.01 0.00 | 0.00 0.00 | -1.35 -1.34", "O6 | 1.70 0.02 -1.99 | 0.01 -0.02 -0.04 | 0.04 0.01 | -1.47 -1.48", "O7 | -1.33 -0.32 2.11 | 0.00 0.00 0.02 | 0.04 0.03 | -1.32 -1.33", "O8 | 0.46 2.61 2.85 | 0.01 -0.02 -0.01 | 0.00 0.00 | -1.38 -1.38", "O9 | -0.78 0.31 -0.47 | -0.09 -0.01 -0.06 | 0.85 0.82 | -0.84 -0.86", "O10 | 1.54 0.24 0.69 | -0.08 0.03 0.00 | 0.72 0.00 | -0.86 -1.34", "O11 | 0.85 2.67 0.22 | 0.01 0.06 0.00 | 0.01 0.01 | -1.38 -1.39", "O12 | 0.96 0.11 3.11 | 0.00 -0.03 0.07 | 0.03 0.00 | -1.38 -1.39", "Hf1 | -2.73 1.61 -0.78 | 0.01 0.00 0.00 | 0.01 0.01 | 2.76 2.76", "O13 | 3.17 2.22 1.14 | 0.08 0.09 -0.02 | 0.07 0.00 | -1.32 -1.35", "Hf2 | 2.48 1.58 -0.80 | -0.05 -0.05 0.07 | 0.00 0.00 | 2.77 2.78", "Hf3 | 2.04 -1.46 1.90 | -0.04 0.09 -0.06 | 0.00 0.00 | 2.77 2.78", "Hf4 | -0.23 -4.02 1.43 | 0.03 0.03 -0.02 | 0.00 0.00 | 2.76 2.77", "O14 | 2.79 -2.11 3.77 | 0.00 0.02 -0.02 | 0.00 0.00 | -1.36 -1.36"]}, "curves_in_HSE06": {"columns": "x | Q in u½Å | the cell's energy in eV above its own minimum, of Al_Hf–Sn_Hf(+1) | of Al_Hf–Sn_Hf(0). Brackets mark a point that the curve leaves out, as one charge's electrons are changing their state there or before it, and a dash one that wasn't obtained.", "points": ["-1.81 | -5.16 | 2.597 | –", "-1.33 | -3.78 | 1.399 | –", "-0.87 | -2.48 | 0.601 | –", "-0.43 | -1.22 | 0.145 | (1.477)", "0.00 | 0.00 | 0.000 | 0.892", "0.25 | 0.71 | 0.048 | 0.521", "0.50 | 1.42 | 0.187 | 0.236", "0.75 | 2.14 | 0.402 | 0.060", "1.00 | 2.85 | (0.547) | 0.000", "1.38 | 3.94 | (0.694) | 0.147", "1.77 | 5.04 | (1.135) | 0.610", "2.16 | 6.14 | (1.909) | 1.412", "2.55 | 7.26 | – | 2.616"]}, "host_crystal": {"primitive_cell_Å": ["5.1136 0.0000 -0.0068", "0.0000 5.1816 0.0000", "-0.8647 0.0000 5.2237"], "supercell_matrix": [[-1, 2, -1], [1, 2, 1], [2, -1, -1]], "nearest_image_Å": 12.4, "means_over_directions_in_r²SCAN": {"optical_permittivity": 4.55, "static_permittivity": 17.6, "mean_longitudinal_optical_phonon_meV": 83}, "masses_of_one_band_and_valley_in_HSE06": {"electron": {"density_of_states": 1.6, "harmonic_mean": 1.3}, "hole": {"density_of_states": 3.1, "harmonic_mean": 2.7}}}, "notes_on_the_results": {"notes_with_values_in_HSE06_unless_they_name_another_method": ["This Al_Hf–Sn_Hf(+1) lies 0.07 eV above the lowest that was found at that charge, and so is metastable. The level between the two charges' lowest states is at 0.59 eV from the valence band's edge.", "The search for starts, in HSE06 or r²SCAN, met a state well under its own lowest Al_Hf–Sn_Hf(+1), at this charge or another, in which the host had rearranged further or another defect had formed. That state wasn't taken as a start.", "The search for starts, in HSE06 or r²SCAN, met a state well under its own lowest Al_Hf–Sn_Hf(0), at this charge or another, in which the host had rearranged further or another defect had formed. That state wasn't taken as a start.", "In r²SCAN the level lies outside the gap, so one of the two charges would give up its carrier to a band.", "With no defect, this host traps two holes in HSE06 as an O–O bond, and this level is little deeper than that, if at all. "]}, "run_times": ["HSE06 relaxation and search for lower electronic states in our DFT code, 4 runs (144 atoms): 42 to 74 s each on one H100.", "HSE06 in our DFT code: both charges' relaxations, the points of both curves, and the searches for lower electronic states (144 atoms): 349 s on one H100.", "HSE06 relaxation of the perfect supercell, and band edges in the primitive cell, in our DFT code (144 atoms): 19 s on one H200.", "HSE06 electron–phonon couplings with the band edges in our DFT code (144 atoms): 142 s on one H100.", "DD-r²SCAN in our DFT code: both charges' relaxations, the points of both curves, and the searches for lower electronic states (144 atoms): 482 s on one H100.", "DD-r²SCAN relaxation of the perfect supercell, and band edges in the primitive cell, in our DFT code (144 atoms): 17 s on one H200.", "HISS in our DFT code: both charges' relaxations, the points of both curves, and the searches for lower electronic states (144 atoms): 499 s on one H100.", "HISS relaxation of the perfect supercell, and band edges in the primitive cell, in our DFT code (144 atoms): 49 s on one H200.", "r²SCAN in our DFT code: both charges' relaxations, the points of both curves, and the searches for lower electronic states (144 atoms): 1,939 s on 32 vCPUs (Intel Xeon 6975P-C).", "r²SCAN relaxation of the perfect supercell, and band edges in the primitive cell, in our DFT code (144 atoms): 20 s on 32 vCPUs (AMD EPYC)."]}